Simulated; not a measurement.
{"formula": "Cu3In2GaSe6", "space_group": "C2", "property": "surface energy and band edges", "of": {"face": "(2 0 -1)", "terminations": ["3 Se, with Cu3InGa2 at 0.12 Å beneath it as cut", "Se, with Cu3In3Se4 at 0.11 Å beneath it as cut"]}, "method": {"name": "r²SCAN on a slab, with HSE06 for the band edges that are marked so", "program": "dft", "known_error": "In our tests on ten faces, ionisation energies were on average 0.4 eV off in HSE06 and 0.8 in r²SCAN, and up to 1.1 and 1.7 too low (MgO), and seven faces' affinities 0.3 and 0.4 eV off on average, and up to 0.9 and 1.2; the surface energy is untested."}, "notes": ["The cut breaks 4.3 Cu–Se (2.41 to 2.43 Å), 2.9 In–Se (2.60 to 2.62 Å) and 1.4 Ga–Se (2.45 Å) bonds per nm², for the two new faces together.", "The slab's two sides differ, so its energy and stress are their means, and any pair of numbers is in the order of the terminations.", "The slab is bare and stoichiometric. A learned potential (PET-OMat) chose its cut and starting positions, from which r²SCAN relaxed it, with its middle held. A reconstruction may have been missed.", "The remaining notes are on the crystal's structure and ground state.", "r²SCAN puts Cu's and Ag's filled d levels too high, so such a compound's gap is typically 0.6 to 1.1 eV too narrow, and can close."], "caution": "Some of these results are doubtful; see the notes after them.", "structure": {"cell": {"a": 8.107, "b": 11.491, "c": 12.828, "beta": 108.41}, "sites": [["Cu", "2a", 0, 0, 0], ["Cu", "2b", 0, 0.2508, 0.5], ["Cu", "4c", 0.1661, 0.502, 0.3288], ["Cu", "4c", 0.1717, 0.7517, 0.8412], ["In", "2a", 0, 0.501, 0], ["In", "2b", 0, 0.7516, 0.5], ["In", "4c", 0.1656, 1.0014, 0.3295], ["Ga", "4c", 0.1659, 0.2509, 0.8318], ["Se", "4c", 0.0745, 0.6287, 0.6802], ["Se", "4c", 0.0765, 0.8686, 0.1552], ["Se", "4c", 0.089, 0.3692, 0.1752], ["Se", "4c", 0.0968, 0.1321, 0.6652], ["Se", "4c", 0.2306, 0.3798, 0.4897], ["Se", "4c", 0.2326, 0.1303, -0.0034]], "relaxed_in": "r²SCAN", "starting_structure": "a calculated one from the Materials Project", "slab": {"atoms": 120, "thickness_A": 20.3, "surface_cell": {"a": 11.49, "b": 13.46, "gamma": 115.3}}}, "values": {"mean_surface_energy_J_per_m2": 0.41, "ionisation_energy_eV": [5.05, 5.02], "electron_affinity_eV": [4.85, 4.82], "ionisation_energy_hse06_eV": [5.61, 5.59], "electron_affinity_hse06_eV": [4.66, 4.64], "mean_tensile_surface_stress_averaged_over_directions_N_per_m": 0.3, "outer_atoms_move_out_from_slab_middle_A": [{"Se": {"least": -0.04, "greatest": 0.07}}, {"Se": 0.04}]}, "ground_state": {"method": "r²SCAN", "program": "dft", "energy_above_hull_meV_per_atom": 4, "magnetic_order": "none"}, "notes_on_the_results": {"notes": ["Those differ slightly, which adds to the error of any difference between the runs, and can by itself fail a check."]}, "run_times": {"this_property": ["The learned potential PET-OMat, first guess at the structure, which DFT may not use (24 atoms): 8 s on 4 vCPUs (AMD EPYC).", "The learned potential PET-OMat, screening and relaxations of candidate slabs, 6 runs: from 72 s (at most 128 atoms, 1 face) to 10 min (at most 128 atoms, 15 faces) on 16 vCPUs (AMD EPYC), summing to 23 min.", "r²SCAN single point, 30 runs: from 21 s (24 atoms, 16 k-points, cell with vacuum) to 18 min (144 atoms, 24 k-points, cell with vacuum) on 16 vCPUs (AMD EPYC), summing to 1.9 h.", "r²SCAN single point, 2 runs (24 atoms, 9 k-points, cell with vacuum): 43 to 45 s each on 4 vCPUs (AMD EPYC).", "r²SCAN relaxation in a fixed cell, 6 runs (cell with vacuum): from 40 s (24 atoms, 16 k-points, 4 steps) to 2.7 min (120 atoms, 4 k-points, 5 steps) on 16 vCPUs (AMD EPYC), summing to 8.9 min.", "r²SCAN single point with band energies, 4 runs: from 21 s (24 atoms, 45 k-points, bands at 1 k-point) to 9.5 min (120 atoms, 9 k-points, bands at 14 k-points, cell with vacuum) on 16 vCPUs (AMD EPYC), summing to 13 min.", "r²SCAN single point with band energies (24 atoms, 30 k-points, bands at 1 k-point): 58 s on 4 vCPUs (AMD EPYC).", "HSE06 single point (24 atoms, 30 k-points): 54 s on 32 vCPUs (AMD EPYC).", "HSE06 single point, 3 runs (cell with vacuum): from 83 s (24 atoms, 9 k-points) to 8.2 min (72 atoms, 4 k-points) on 16 vCPUs (AMD EPYC), summing to 11 min.", "HSE06 single point (24 atoms, 30 k-points): 11 min on 32 vCPUs (Intel Xeon).", "HSE06 single point with band energies (24 atoms, 30 k-points, bands at 5 k-points): 76 s on 32 vCPUs (AMD EPYC).", "Together these used 53 vCPU-hours.", "These runs were for 7 cuts of its faces together."]}}